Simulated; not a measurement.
{"formula": "La2Pd4AuAl3", "space_group": "P-4m2", "property": "relaxed structure and formation energy", "method": {"name": "r²SCAN", "program": "dft", "known_error": "On alloys and other crystals with few anions or none in our tests, it missed measured formation enthalpies by 0.05 eV per atom and volumes by 1.5% on average. Its competing phases and elements may have used any of our builds. Put on one zero, their energies agreed within 0.13 meV per atom in nine of ten, but about one magnetic run in fifty ended in another state."}, "notes": ["A learned potential took the relaxation's first steps, and DFT finished it. No distortion of lower symmetry was looked for, except any that an order of spins or orbitals brings, so the crystal may be unstable against one.", "The values with spin–orbit coupling rest on a further run, with no atom moved. All the others leave it out.", "The hull is built from a list of measured and predicted phases of these elements, in the same method. Most of those were relaxed by a learned potential and then loosely by DFT, which in a few left the potential's cell as it was.", "In our tests the cohesive energies of 22 transition metals missed by 0.4 eV per atom on average, and a compound carries its elements' errors in proportion.", "The states at the Fermi level are averaged over about 0.1 eV.", "A label such as Pd1 counts that element's sites, in the structure's order.", "The formation energy is relative to double hcp La, fcc Pd (ferromagnetic in r²SCAN, unlike the real metal; the moments lower that metal by about 10 meV per Pd atom), fcc Au and fcc Al.", "Our list of phases has no other structure of this formula, so none was compared."], "values": {"formation_energy_eV_per_atom": -0.83, "energy_above_hull_meV_per_atom": 84, "cohesive_energy_eV_per_atom": 4.68, "band_gap_eV": 0.0, "states_at_fermi_level_per_eV_per_atom": 0.54, "unenhanced_sommerfeld_coefficient_mJ_per_K2_per_mol_of_atoms": 1.27, "density_g_per_cm3": 8.16, "volume_Å3_per_atom": 19.98, "magnetic_order": "none", "formation_energy_with_spin_orbit_eV_per_atom": -0.832, "band_gap_with_spin_orbit_eV": 0.0, "states_at_fermi_level_with_spin_orbit_per_eV_per_atom": 0.55, "dimensions_of_bonding": 3, "is_polar": false, "nearest_neighbours_Å": {"Pd–Al": 2.49, "Pd–Au": 2.72, "La–Pd": 3.2}, "neighbours": {"La": "8 Pd (4 at 3.20 and 4 at 3.49 Å), 6 Al (4 at 3.38 and 2 at 3.42 Å) and 2 Au at 3.42 Å", "Pd1 and Pd2": "4 Al at 2.49 Å, 4 Pd at 3.04 Å and 4 La at 3.49 Å [distorted cuboctahedron]", "Pd3": "3 Al (1 at 2.49 and 2 at 2.72 Å), 2 Au at 2.72 Å and 4 La at 3.20 Å", "Au": "4 Pd at 2.72 Å, 4 Al at 3.04 Å and 4 La at 3.42 Å [distorted cuboctahedron]", "Al1": "4 Pd at 2.72 Å, 4 Au at 3.04 Å and 4 La at 3.42 Å [distorted cuboctahedron]", "Al2": "5 Pd at 2.49 Å and 4 La at 3.38 Å"}, "shortest_distances_of_other_pairs_Å": {"Al–Al": 3.95}, "lowest_mixture_of_other_formulas": [{"formula": "LaPd3Al2", "space_group": "Pnma", "share_of_atoms": 0.6, "formation_energy_eV_per_atom": -0.915, "structure_is_from": "OQMD"}, {"formula": "PdAl", "space_group": "P2_13", "share_of_atoms": 0.2, "formation_energy_eV_per_atom": -0.926, "structure_is_from": "the Materials Project"}, {"formula": "LaAu", "space_group": "Cmcm", "share_of_atoms": 0.2, "formation_energy_eV_per_atom": -0.9, "structure_is_from": "the Materials Project"}], "energy_above_that_mixture_meV_per_atom": 84}, "structure": {"cell": {"a": 4.297, "c": 10.823}, "sites": [["La", "2g", 0, 0.5, 0.2544], ["Pd", "1a", 0, 0, 0], ["Pd", "1b", 0.5, 0.5, 0], ["Pd", "2g", 0, 0.5, 0.6536], ["Au", "1c", 0.5, 0.5, 0.5], ["Al", "1d", 0, 0, 0.5], ["Al", "2g", 0, 0.5, 0.8835]], "relaxed_in": "r²SCAN", "before_relaxation": {"source": "a calculated one from the Alexandria database", "space_group": "P-4m2", "cell": {"a": 4.356, "c": 10.706}, "sites": [["La", "2g", 0, 0.5, 0.2535], ["Pd", "1a", 0, 0, 0], ["Pd", "1b", 0.5, 0.5, 0], ["Pd", "2g", 0, 0.5, 0.6535], ["Au", "1c", 0.5, 0.5, 0.5], ["Al", "1d", 0, 0, 0.5], ["Al", "2g", 0, 0.5, 0.8839]]}}, "notes_on_the_results": {"notes": ["No lower state came from starting with parallel or opposed spins."]}, "run_times": {"relaxation_and_ground_state": ["The learned potential PET-MAD, first guess at the structure, which DFT may not use (10 atoms): 11 s on 4 vCPUs (AMD EPYC).", "r²SCAN single point, 8 runs (10 atoms): from 10 s (192 k-points, light settings) to 36 s (192 k-points, spin-polarised, light settings) on 4 vCPUs (AMD EPYC), summing to 2.9 min.", "r²SCAN single point, 4 runs (20 atoms, spin-polarised, light settings): from 15 s (98 k-points) to 20 s (96 k-points) on 16 vCPUs, summing to 70 s.", "r²SCAN relaxation (10 atoms, 196 k-points, 6 steps): 12 s on 16 vCPUs (AMD EPYC).", "r²SCAN single point with band energies (10 atoms, 256 k-points, bands at 121 k-points): 13 s on 16 vCPUs (AMD EPYC).", "r²SCAN single point with density of states (10 atoms, 147 k-points, 1,176-point k-mesh for the density of states): 11 s on 16 vCPUs (Intel Xeon).", "r²SCAN+SOC single point with density of states (10 atoms, 147 k-points, 1,176-point k-mesh for the density of states): 28 s on 16 vCPUs (AMD EPYC).", "Together these used 48 vCPU-minutes."]}}